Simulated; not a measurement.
{"formula": "BaRhIrP2", "space_group": "I-4m2", "property": "relaxed structure and formation energy", "method": {"name": "r²SCAN", "program": "dft", "known_error": "On compounds other than oxides and halides in our tests, it missed measured formation enthalpies by 0.06 eV per atom and volumes by 1.6% on average. Its competing phases and elements may have used any of our builds. Put on one zero, their energies agreed within 0.13 meV per atom in nine of ten, but about one magnetic run in fifty ended in another state."}, "notes": ["A learned potential took the relaxation's first steps, and DFT finished it. No distortion of lower symmetry was looked for, except any that an order of spins or orbitals brings, so the crystal may be unstable against one.", "The values with spin–orbit coupling rest on a further run, with no atom moved. All the others leave it out.", "The hull is built from a list of measured and predicted phases of these elements, in the same method. Most of those were relaxed by a learned potential and then loosely by DFT, which in a few left the potential's cell as it was.", "In our tests the cohesive energies of 22 transition metals missed by 0.4 eV per atom on average, and a compound carries its elements' errors in proportion.", "The states at the Fermi level are averaged over about 0.1 eV.", "The formation energy is relative to bcc Ba, fcc Rh, fcc Ir and black P (measured enthalpies usually start from red P or else from white P, which lies higher).", "Our list of phases has no other structure of this formula, so none was compared."], "structure": {"cell": {"a": 3.942, "c": 12.802}, "sites": [["Ba", "2a", 0, 0, 0], ["Rh", "2c", 0, 0.5, 0.25], ["Ir", "2d", 0, 0.5, 0.75], ["P", "4e", 0, 0, 0.3502]], "relaxed_in": "r²SCAN", "before_relaxation": {"source": "a calculated one from the Open Quantum Materials Database", "space_group": "I-4m2", "cell": {"a": 3.973, "c": 12.788}, "sites": [["Ba", "2a", 0, 0, 0], ["Rh", "2c", 0, 0.5, 0.25], ["Ir", "2d", 0, 0.5, 0.75], ["P", "4e", 0, 0, 0.3516]]}}, "values": {"formation_energy_eV_per_atom": -1.05, "energy_above_hull_meV_per_atom": 5, "cohesive_energy_eV_per_atom": 5.32, "band_gap_eV": 0.0, "states_at_fermi_level_per_eV_per_atom": 0.49, "unenhanced_sommerfeld_coefficient_mJ_per_K2_per_mol_of_atoms": 1.16, "density_g_per_cm3": 8.25, "volume_Å3_per_atom": 19.89, "magnetic_order": "none", "formation_energy_with_spin_orbit_eV_per_atom": -1.041, "band_gap_with_spin_orbit_eV": 0.0, "states_at_fermi_level_with_spin_orbit_per_eV_per_atom": 0.5, "dimensions_of_bonding": 3, "is_polar": false, "nearest_neighbours_Å": {"Ir–P": 2.35, "Rh–P": 2.35, "Ba–P": 3.38}, "neighbours": {"Ba": "8 P at 3.38 Å [BaP₈ cube]", "Rh": "4 P at 2.35 Å and 4 Ir at 2.79 Å [RhP₄ tetrahedron, angles 107 to 114°]", "Ir": "4 P at 2.35 Å and 4 Rh at 2.79 Å [IrP₄ tetrahedron, angles 107 to 114°]", "P": "2 Rh at 2.35 Å, 2 Ir at 2.35 Å and 4 Ba at 3.38 Å"}, "shortest_distances_of_other_pairs_Å": {"Ba–Rh": 3.76, "Ba–Ir": 3.76, "Ba–Ba": 3.94, "Rh–Rh": 3.94, "Ir–Ir": 3.94}, "lowest_mixture_of_other_formulas": [{"formula": "BaIr2P2", "space_group": "C2/c", "share_of_atoms": 0.5, "formation_energy_eV_per_atom": -1.009, "structure_is_from": "Alexandria"}, {"formula": "BaRh2P2", "space_group": "I4/mmm", "share_of_atoms": 0.5, "formation_energy_eV_per_atom": -1.1, "structure_is_from": "the Materials Project"}], "energy_above_that_mixture_meV_per_atom": 5}, "notes_on_the_results": {"notes": ["Through its 8 P, Ba shares faces with 4 Ba, edges with 4 Ba, 4 Rh and 4 Ir, and corners with 8 Rh and 8 Ir. Through its 4 P, Rh shares edges with 4 Ba and 4 Ir, and corners with 8 Ba and 4 Rh (Rh–P–Rh 114°). Through its 4 P, Ir shares edges with 4 Ba and 4 Rh, and corners with 8 Ba and 4 Ir (Ir–P–Ir 114°).", "The BaIr₂P₂ in the mixture lies 28 meV per atom below a measured form, which is in space group I4/mmm (COD 1531850).", "No lower state came from starting with parallel or opposed spins."]}, "run_times": {"relaxation_and_ground_state": ["The learned potential PET-MAD, first guess at the structure, which DFT may not use (5 atoms): 10 s on 4 vCPUs (Intel Xeon).", "r²SCAN single point, 10 runs: from 6 s (5 atoms, 392 k-points, light settings) to 23 s (10 atoms, 200 k-points, spin-polarised, light settings) on 4 vCPUs (AMD EPYC), summing to 1.8 min.", "r²SCAN single point (10 atoms, 288 k-points, spin-polarised, light settings): 19 s on 16 vCPUs (AMD EPYC).", "r²SCAN relaxation (5 atoms, 400 k-points, 6 steps): 16 s on 4 vCPUs (AMD EPYC).", "r²SCAN single point with band energies (5 atoms, 512 k-points, bands at 210 k-points): 17 s on 4 vCPUs (AMD EPYC).", "r²SCAN single point with density of states (5 atoms, 243 k-points, 1,944-point k-mesh for the density of states): 12 s on 4 vCPUs (AMD EPYC).", "r²SCAN+SOC single point with density of states (5 atoms, 243 k-points, 1,944-point k-mesh for the density of states): 18 s on 16 vCPUs (AMD EPYC).", "Together these used 21 vCPU-minutes."]}}